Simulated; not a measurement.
{"material": "amorphous Sb₄₂Ge₂₂Se₃₆", "nominal_atomic_percent": {"Ge": 22.0, "Sb": 42.0, "Se": 36.0}, "how_its_cells_were_made": "A learned potential (a NEP) cooled 6 melts of about 100 atoms (starting temperature 1200 K) at 0.7 K/ps, under 0.3 GPa, and another, PET-MAD, annealed them. VASP, in r²SCAN+rVV10 without spin, then relaxed each glass's atoms and volume at 0 K. The melts were cooled under a load, which was chosen to bring six trial glasses near their measured densities. So fast a quench leaves more disorder than a real glass has, and the composition may really crystallise or unmix.", "cells": 6, "density": {"method": "The volume that VASP's r²SCAN+rVV10 gave after the learned potential's quench.", "known_error": "It was about 4% under the measured density in 32 chalcogenide glasses and films.", "g_per_cm3": 5.4}, "thermal_conductivity": {"method": "Calculated by the harmonic theory of Allen and Feldman, in r²SCAN+rVV10 without spin, by our plane-wave PAW DFT code. That relaxed each cell's atoms again at its volume, to 0.003 eV/Å, and found its force constants by perturbation theory, at 300 eV and Γ. They were interpolated to 4×4×4 wavevectors. The long-ranged forces of the Born charges are left out in every cell, and the levels there are smeared by 0.05 eV. A mode's diffusivity sums its couplings to the others by the heat flux, and we gave that sum's delta function a Gaussian's standard deviation of 0.36 to 0.37 meV, which is four spacings of the lower half of the modes. The modes have Bose–Einstein statistics, and the structure is frozen at every temperature. Anharmonicity, the long free paths of sound waves, any electrons' heat and a film's interfaces are left out.", "known_error": "It usually reads low, and it failed its check on changes. For about 35 chalcogenide glasses and films at room temperature, it gave a median of about 0.75 of the measured value, and 0.6 to 1.15 for eight in ten. Most bulk selenides read about 0.7, as did Ge₂Sb₂Te₅, the best-measured film, while one laboratory's films and two Te-rich glasses mostly read high. It followed the changes among bulk Ge–Ga–Se glasses, but among like tellurides it did worse than assuming none. Other temperatures are unchecked, and many such glasses soften or crystallise below 600 K.", "numerical_tests": "In tests on about ten chalcogenide cells, another k-point moved the value at 300 K by up to 4%, and the recommended 500 eV by about 1% at most. Leaving out the Born charges' forces lowered it by 2 to 6%. VASP's force constants, with our own sum, gave 7% more in one cell. Twice the atoms moved GeSe₂'s by −1 ± 3%.", "at_300_k_w_per_m_k": 0.163, "its_standard_error_over_the_cells": 0.002, "by_cell_at_300_k_w_per_m_k": {"1": 0.16, "2": 0.17, "3": 0.164, "4": 0.156, "5": 0.164, "6": 0.16}, "thermal_diffusivity_at_300_k_mm2_per_s": 0.12, "by_temperature_w_per_m_k": {"100 K": 0.15, "150 K": 0.158, "200 K": 0.16, "250 K": 0.162, "300 K": 0.163, "400 K": 0.163, "500 K": 0.164, "600 K": 0.164}, "notes_on_the_results": {"cautions": ["Cell 6: Its response to a field was very uneven, or off by over 10% by the program's estimate, so it was run again without the field."]}}, "minimum_thermal_conductivity": {"method": "Cahill and Pohl's formula, for comparison, with the speeds of sound from Voigt's averages of VASP's r²SCAN+rVV10 elastic constants. For those a learned potential proposed how the ions follow a strain.", "known_error": "It reads high. For about 35 chalcogenides, the value at 300 K was a median 1.3 times the measured one, and 1.1 to 2.1 for eight in ten. Such cells' Young's moduli average about 14% under the measured ones, so the speeds are probably a little low.", "longitudinal_and_transverse_speeds_km_per_s": [2.65, 1.47], "at_300_k_w_per_m_k": 0.32, "at_high_temperature_w_per_m_k": 0.33}, "thermodynamics": {"method": "Our harmonic sums over the same r²SCAN+rVV10 modes of our DFT code, at constant volume.", "known_error": "They weren't checked against measurements. They leave out anharmonicity, expansion, the glass transition and the configurational entropy.", "heat_capacity_j_per_g_k": {"100 K": 0.196, "150 K": 0.226, "200 K": 0.24, "250 K": 0.247, "300 K": 0.251, "400 K": 0.255, "500 K": 0.257, "600 K": 0.259}, "vibrational_entropy_at_300_k_j_per_k_and_mole_of_atoms": 43.4, "zero_point_energy_mev_per_atom": 23.1}, "vibrations": {"method": "Our sums over the same harmonic r²SCAN+rVV10 modes and Allen–Feldman diffusivities of our DFT code, with the cells pooled. A participation ratio is 1 where all atoms share a mode's energy equally.", "known_error": "They weren't checked against measurements. In four cells of various glasses, VASP's wavenumbers agreed within about 5 cm⁻¹ (root mean square). So small a cell describes the lowest band poorly, and overstates a localised mode's participation ratio.", "columns": ["per cent of the modes", "their mean diffusivity in mm²/s", "per cent of the conductivity at 300 K", "their mean participation ratio at Γ"], "by_wavenumber_per_cm": {"0 to 20": [1.8, 0.587, 9.3, 0.35], "20 to 40": [8.3, 0.322, 23.2, 0.46], "40 to 60": [12.7, 0.224, 24.5, 0.48], "60 to 80": [13.0, 0.171, 19.1, 0.49], "80 to 100": [10.8, 0.114, 10.5, 0.4], "100 to 120": [6.6, 0.07, 4.0, 0.27], "120 to 140": [5.7, 0.044, 2.1, 0.2], "140 to 160": [8.6, 0.035, 2.5, 0.18], "160 to 180": [7.8, 0.031, 2.0, 0.16], "180 to 200": [6.7, 0.026, 1.4, 0.13], "200 to 220": [5.5, 0.015, 0.7, 0.1], "220 to 240": [4.6, 0.011, 0.4, 0.08], "240 to 260": [3.6, 0.007, 0.2, 0.06], "260 to 280": [2.8, 0.005, 0.1, 0.05], "280 to 300": [1.3, 0.002, 0.0, 0.04], "300 to 320": [0.1, 0.0, 0.0, 0.02]}}, "run_times": ["r²SCAN+rVV10 relaxation, perturbation theory and Allen–Feldman sums in our DFT code, 6 runs (100 atoms): 968 to 1,049 s each on 16 vCPUs (AMD EPYC).", "r²SCAN+rVV10 relaxation, perturbation theory with a field and Allen–Feldman sums in our DFT code (100 atoms): 1,109 s on 16 vCPUs (AMD EPYC)."]}